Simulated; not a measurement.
{"formula": "CaYAgSn", "space_group": "F-43m", "property": "Bader charges", "method": {"name": "r²SCAN, with Bader's analysis of the density", "program": "our DFT code", "known_error": "In our tests on over 100 crystals, our DFT code's and VASP's mean charges of an element differed by 0.01 e in the median, and by about 0.3 e at most, in perchlorates, where our DFT code's match a calculation with all the electrons."}, "notes": ["A Bader charge is not an oxidation state: in a salt it's usually smaller, and in an alloy it also counts how the atoms share the space.", "Our own script averages the atoms' charges, and gives any maximum of the density on a bond between two like atoms of a non-metal or metalloid to those atoms.", "Electrons between the atoms, as in an electride, count as an atom's unless the density has a maximum there.", "The values leave out spin–orbit coupling."], "values": {"mean_charges_e": {"Ca": 1.33, "Y": 1.56, "Ag": -1.14, "Sn": -1.76}, "mean_basin_volumes_Å3": {"Ca": 14.3, "Y": 18.2, "Ag": 30.6, "Sn": 39.5}}, "structure": {"cell": {"a": 7.434}, "sites": [["Ca", "4a", 0, 0, 0], ["Y", "4b", 0.5, 0.5, 0.5], ["Ag", "4c", 0.25, 0.25, 0.25], ["Sn", "4d", 0.75, 0.75, 0.75]], "relaxed_in": "r²SCAN", "starting_structure": "a calculated one from the Alexandria database"}, "ground_state": {"method": "r²SCAN", "program": "our DFT code", "energy_above_hull_meV_per_atom": 50, "magnetic_order": "none"}, "run_times": {"this_property": ["Our DFT code, r²SCAN single point with Bader charges (4 atoms, 13×13×13 k-mesh): 14 s on 4 vCPUs (AMD EPYC)."]}}